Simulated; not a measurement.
{"formula": "MnRh5S", "space_group": "P4/mmm", "property": "magnetic ground state among collinear orders", "method": {"name": "r²SCAN", "program": "dft", "known_error": "On metals of V to Ni other than oxides and halides in our tests, it told rightly whether a magnet has a net moment or is an antiferromagnet in 82 of 96, made strong magnets' net moments 14% too large on average, and gave moments to 13 of 22 that have no magnetic order. Its competing phases and elements may have used any of our builds. Put on one zero, their energies agreed within 0.13 meV per atom in nine of ten, but about one magnetic run in fifty ended in another state."}, "notes": ["The moments are spins alone, and a site's is that within a sphere whose radius is about 0.4 of its atom's shortest bond.", "A label such as Rh1 counts that element's sites, in the structure's order.", "The polarisation is averaged over about 0.1 eV.", "Moments that are too large can reverse the polarisation's sign, as they do in iron.", "In our tests r²SCAN made most magnetic metals' net moments too large, a few by over half. A weak moment can be several times too large, and even a large one may not be real."], "caution": "Some of these results are doubtful; see the notes after them.", "values": {"magnetic_order": "ferromagnetic", "kind_of_order_is_decided_in_this_method": true, "net_moment_μB_per_formula_unit": 3.56, "magnetisation_T": 0.43, "site_moments_μB": {"Mn": 3.84, "Rh1": 0.08, "Rh2": -0.05, "S": -0.04}, "spin_polarisation_at_fermi_level_percent": 34, "list_of_orders": [{"order": "parallel spins", "energy_meV_per_magnetic_atom": 0}, {"order": "spins opposed in none of the Mn–Mn pairs at 3.86 Å and half at 6.57 Å", "energy_meV_per_magnetic_atom": 11.0}, {"order": "spins opposed in half of the Mn–Mn pairs at 3.86 Å and none at 6.57 Å", "energy_meV_per_magnetic_atom": 18.5}, {"order": "spins opposed in none of the Mn–Mn pairs at 3.86 Å and all at 6.57 Å", "energy_meV_per_magnetic_atom": 21}, {"order": "spins opposed in all of the Mn–Mn pairs at 3.86 Å and none at 6.57 Å", "energy_meV_per_magnetic_atom": 64}]}, "structure": {"cell": {"a": 3.854, "c": 6.579}, "sites": [["Mn", "1a", 0, 0, 0], ["Rh", "1c", 0.5, 0.5, 0], ["Rh", "4i", 0, 0.5, 0.2906], ["S", "1d", 0.5, 0.5, 0.5]], "relaxed_in": "r²SCAN", "starting_structure": "a calculated one from the Alexandria database"}, "ground_state": {"method": "r²SCAN", "program": "dft", "energy_above_hull_meV_per_atom": 79}, "notes_on_the_results": {"notes": ["By their coarse meshes of k-points, the list's energies can be several meV off.", "This is the lowest state found from seven collinear starts. The list's distances and energies, per Mn, are from rougher runs with fewer k-points, on the structure relaxed from parallel spins. With the two compared states relaxed and with the full k-points, the best other state of short period (spins opposed in half of the pairs at 3.86 Å and none at 6.57 Å) lies 26 meV per Mn higher. An order that turns over less often, as with two layers up and two down, or unevenly, as with one spin in four, lies closer to parallel spins, at +9.9 meV per Mn with the full k-points, but isn't counted as the best other state. The list leaves out further states, from +44 up."]}}